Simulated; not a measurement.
{"formula": "PbGa2UBr8", "space_group": "P2/m", "property": "band gap", "method": {"name": "HSE06, without phonons or spin–orbit coupling", "program": "dft", "known_error": "We have no test on such magnets, and in our tests on four magnetic dioxides of actinides HSE06 missed the measured gap by 0.3 eV on average."}, "notes": ["The least direct gap is taken within one spin.", "Spin–orbit coupling, which is left out, may narrow this gap.", "In our tests on 186 insulators with lead, it took 0.3 eV off the gap in the median, and up to 1.4.", "Coordinates of k are in the reciprocal axes of the conventional cell.", "The remaining notes are on the crystal's structure and ground state.", "The ground state's moments on uranium are the spins alone, without the orbital moments that spin–orbit coupling brings. The real moments on uranium, and their order, may be quite different, or they may vanish.", "r²SCAN+U can choose the wrong magnetic order, or give one to a crystal that really has none."], "caution": "The crystal's structure or ground state is in some doubt; see the notes after the results.", "values": {"band_gap_eV": 2.09, "gap_type": "between opposite spins", "valence_top_at": "zone-boundary point k = (0.5, 0.5, 0)", "conduction_bottom_at": "zone-boundary point k = (0.5, 0.5, 0)", "least_direct_gap_eV": 2.11, "least_direct_gap_at": "zone-boundary point k = (0.5, 0, 0)", "band_gap_with_spin_orbit_eV": null, "sizes_of_the_largest_moments_within_atomic_spheres_μB": {"U": 1.94}}, "structure": {"cell": {"a": 6.925, "b": 8.87, "c": 7.229, "beta": 92.06}, "sites": [["Pb", "1a", 0, 0, 0], ["Ga", "2l", 0.5, 0.2333, 0.5], ["U", "1b", 0, 0.5, 0], ["Br", "2m", 0.2619, 0, 0.3427], ["Br", "2n", 0.2184, 0.5, 0.3211], ["Br", "4o", 0.2341, 0.2662, 0.8584]], "relaxed_in": "r²SCAN+U (U = 1 eV on uranium)", "starting_structure": "a calculated one from the Alexandria database"}, "ground_state": {"method": "r²SCAN+U", "program": "dft", "energy_above_hull_meV_per_atom": 114, "band_gap_eV": 1.19, "band_gap_with_spin_orbit_eV": 1.23, "magnetic_order": "ferromagnetic", "kind_of_order_is_decided_in_this_method": false}, "notes_on_the_results": {"notes": ["The valence top is in the minority spin, and the conduction bottom in the other.", "HSE06 with spin–orbit coupling isn't set up here for magnets. The change that the coupling makes in r²SCAN+U would leave a gap of 2.13 eV, but what it does to this partly filled shell there needn't hold in HSE06.", "The remaining notes are on the crystal's structure and ground state.", "The magnetic order is undecided, since the lowest states are too close to rank with confidence.", "The gap depends on the order: in r²SCAN+U and on the same k-points, another state, with opposed spins and no net moment, has a gap that is 0.05 eV wider.", "An order of the f orbitals shifts atoms by up to 0.02 Å, which is averaged out in the structure that is given."]}, "run_times": {"this_property": ["HSE06 single point with band energies, 2 runs (12 atoms, 20 k-points, bands at 8 k-points, spin-polarised): 14 to 20 min each on 16 vCPUs (Intel Xeon).", "PBEsol+U single point, 2 runs (12 atoms, 8 k-points, spin-polarised): 25 to 79 s each on 4 vCPUs (Intel Xeon).", "PBEsol+U search for the lowest filling of the orbitals (12 atoms, 8 k-points, spin-polarised, light settings): 3.7 min on 4 vCPUs (Intel Xeon).", "Together these used 9.4 vCPU-hours."]}}